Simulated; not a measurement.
{"material": "amorphous Ge₃₉Sb₂₈Te₃₃", "family": "selector and phase-change alloys", "design": {"base": "Te", "second": "Ge", "second_percent": 39, "third": "Sb", "third_percent": 28, "fourth": null, "fourth_percent": 0}, "nominal_atomic_percent": {"Ge": 39.0, "Sb": 28.0, "Te": 33.0}, "method": "One cell of this glass, which learned potentials quenched from the melt and DFT then relaxed. One cell's values scatter about the glass's. The melts were cooled under a load, which was chosen to bring six trial glasses near their measured densities. So fast a quench leaves more disorder than a real glass has, and the composition may really crystallise or unmix. VASP then calculated the cells in r²SCAN+rVV10 at one k-point, without spin. A cell counts as relaxed if no force is over 0.15 eV/Å. A learned potential proposes how the ions follow a strain or a field, and directions in which it slides are pinned. That can leave one cell's modulus a fifth too high. The moduli are Voigt's averages, an upper bound. Neighbours are counted within 0.4 Å of the sum of their covalent radii but not across four-membered rings, and their means are over the atoms. The mean bond length averages each kind of bond's median. The formation energy is from the elements' crystals and molecules, whose runs had their own cutoff and k-meshes, with no correction. The electrons' responses are plain r²SCAN's. The spectrum is of independent electrons on a finer mesh, with the empty bands raised by HSE06's shift. Tauc's line is fitted where α is 100,000 to 400,000 per cm. The index is at 1550 nm, from that spectrum alone. The index leaves out the defects' absorption, below the Tauc gap or under 0.25 eV in r²SCAN. A nearly gapless cell's index can be a fifth from the others'.", "check_against_measurements": {"summary": "Against measurements on chalcogenide films and glasses, this method's mean error, and its root-mean-square error in a change, were: density 3% low and 4% (32 cases, and 1 with no value); Young's modulus 14% low and 20% (32 cases); index 7% high and 11% (18 cases); dielectric constant κ 4% high and 24% (8 cases, and 2 with no value); Tauc gap 22% low and 29% (27 cases). Over amorphous materials of all sorts, they were 1% high and 2% for 50 bond lengths, and 1% high and 13% for 53 coordination numbers. Between like materials the Tauc gap did no better than predicting no change. There were too few cases to judge dielectric constant κ. No formation energy or thermal conductivity was compared.", "properties": {"density": {"bar": "met", "least_change_taken_as_resolved": "10%"}, "Young's modulus": {"bar": "missed, with an error in a change of 20%, against a bar of 13% and 44% for predicting no change", "least_change_taken_as_resolved": "22%"}, "refractive index": {"bar": "missed, with an error in a change of 11%, against a bar of 3.5% and 22% for predicting no change", "least_change_taken_as_resolved": "13%"}, "mean bond length": {"bar": "missed, with an error in a change of 2.7% among films, against a bar of 2% and 22% for predicting no change", "least_change_taken_as_resolved": "4%"}, "mean coordination number": {"bar": "missed, with an error in a change of 13% (15% among films), against a bar of 10% and 69% for predicting no change", "least_change_taken_as_resolved": "17%"}}, "failed": {"Tauc gap, between like materials": "an error in a change of 29%, against a bar of 9% and 24% for predicting no change"}}, "atoms_in_the_cell": {"Ge": 39, "Sb": 28, "Te": 33}, "density_g_per_cm3": 5.726, "youngs_modulus_gpa": 36.89, "mean_coordination": 3.18, "mean_bond_length_angstrom": 2.729, "formation_energy_ev_per_atom": 0.09, "bulk_modulus_gpa": 24.89, "shear_modulus_gpa": 14.721, "failures": [], "structure_from_the_learned_potential": {"cubic_cell_side_angstrom": 14.426, "positions_angstrom": {"Ge": [[10.092, 5.106, 6.568], [7.233, 1.99, 10.804], [10.532, 6.918, 10.052], [3.009, 12.547, 4.824], [3.825, 7.647, 4.453], [10.315, 9.44, 6.49], [9.607, 13.015, 10.036], [5.95, 10.428, 5.696], [9.653, 13.763, 13.854], [8.276, 0.553, 2.658], [9.137, 8.962, 10.43], [8.11, 0.991, 0.277], [3.229, 1.822, 3.194], [7.208, 8.565, 2.476], [9.393, 3.112, 10.227], [2.369, 8.529, 6.314], [10.847, 12.955, 1.428], [3.814, 0.456, 5.146], [0.753, 5.488, 4.151], [3.476, 8.174, 0.162], [6.721, 6.106, 2.84], [11.797, 2.278, 3.317], [5.267, 2.624, 2.097], [6.87, 7.917, 10.881], [7.327, 2.583, 3.496], [3.238, 5.213, 7.872], [5.887, 0.212, 6.51], [3.258, 10.936, 2.917], [10.827, 4.466, 4.089], [8.687, 4.528, 2.78], [1.426, 5.478, 12.524], [12.285, 12.899, 6.94], [0.214, 3.576, 1.141], [4.521, 1.088, 8.506], [11.473, 1.782, 9.2], [5.151, 9.49, 3.582], [14.415, 9.48, 8.709], [1.139, 3.163, 3.428], [10.386, 3.875, 12.374]], "Sb": [[7.568, 12.603, 5.652], [10.554, 10.6, 12.026], [6.825, 8.352, 7.087], [0.55, 12.528, 5.691], [8.581, 10.403, 8.265], [13.9, 1.709, 4.873], [13.074, 5.76, 9.663], [4.911, 5.083, 1.184], [8.295, 11.487, 13.56], [9.019, 11.037, 1.898], [14.381, 9.719, 5.506], [7.742, 7.472, 13.434], [3.587, 11.995, 0.475], [5.016, 2.47, 12.226], [10.598, 14.329, 3.738], [1.086, 1.543, 11.332], [6.697, 4.766, 13.406], [14.015, 6.083, 0.515], [12.221, 9.265, 14.077], [13.466, 12.68, 11.06], [2.03, 0.08, 1.595], [8.96, 3.506, 0.233], [14.181, 13.792, 3.212], [0.863, 9.65, 2.741], [2.687, 9.204, 11.091], [5.481, 0.785, 0.137], [5.615, 9.804, 14.339], [2.084, 7.06, 2.439]], "Te": [[12.765, 6.2, 3.233], [1.454, 11.559, 9.708], [3.821, 6.664, 12.414], [12.565, 2.022, 0.819], [6.362, 13.253, 3.124], [7.209, 2.464, 6.08], [14.05, 8.192, 11.142], [1.68, 10.071, 13.789], [13.023, 11.789, 0.709], [12.965, 3.821, 11.865], [3.603, 0.125, 10.847], [8.632, 8.018, 4.846], [8.461, 5.433, 9.324], [7.08, 13.856, 10.419], [11.4, 11.169, 4.892], [10.527, 8.676, 1.765], [5.653, 3.372, 9.111], [0.579, 13.909, 13.142], [12.25, 3.675, 7.448], [10.98, 0.269, 11.832], [5.455, 10.293, 11.507], [10.416, 6.51, 12.774], [5.262, 5.569, 5.071], [12.101, 10.867, 8.726], [3.773, 7.87, 8.512], [10.042, 14.417, 7.704], [2.15, 3.134, 13.829], [0.895, 6.136, 6.665], [3.873, 11.294, 6.968], [1.574, 4.481, 9.954], [2.402, 1.616, 7.068], [13.993, 0.219, 9.066], [11.732, 7.278, 6.975]]}}, "structure_relaxed_by_dft": {"cubic_cell_side_angstrom": 14.472, "positions_angstrom": {"Ge": [[10.071, 5.073, 6.596], [7.169, 2.052, 10.745], [10.529, 6.933, 10.154], [3.122, 12.533, 4.953], [3.894, 7.684, 4.571], [10.331, 9.422, 6.375], [9.589, 13.064, 10.071], [6.134, 10.434, 5.698], [9.613, 13.731, 13.851], [8.259, 0.519, 2.554], [9.175, 9.013, 10.478], [8.021, 0.938, 0.144], [3.248, 1.736, 3.169], [7.204, 8.603, 2.391], [9.327, 3.168, 10.142], [2.608, 8.703, 6.509], [10.854, 12.961, 1.392], [3.891, 0.434, 5.128], [0.766, 5.461, 4.26], [3.385, 8.287, 0.261], [6.778, 6.115, 2.841], [11.815, 2.198, 3.338], [5.25, 2.638, 2.075], [6.872, 7.963, 10.922], [7.366, 2.577, 3.434], [3.153, 5.19, 7.938], [5.967, 0.279, 6.484], [3.325, 10.961, 3.0], [10.843, 4.379, 4.139], [8.753, 4.524, 2.739], [1.293, 5.45, 12.655], [12.301, 13.002, 6.873], [0.205, 3.603, 1.187], [4.535, 1.176, 8.449], [11.587, 1.809, 9.308], [5.211, 9.491, 3.604], [14.414, 9.585, 8.681], [1.16, 3.111, 3.459], [10.289, 3.936, 12.337]], "Sb": [[7.66, 12.728, 5.625], [10.626, 10.659, 12.062], [6.98, 8.252, 7.002], [0.738, 12.596, 6.032], [8.65, 10.357, 8.238], [13.929, 1.664, 4.892], [12.984, 5.719, 9.672], [4.892, 5.125, 1.228], [8.331, 11.374, 13.662], [9.123, 10.925, 1.944], [0.095, 9.808, 5.643], [7.683, 7.476, 13.547], [3.587, 12.144, 0.588], [4.961, 2.555, 12.178], [10.539, 14.327, 3.701], [1.135, 1.581, 11.266], [6.638, 4.76, 13.468], [14.113, 6.184, 0.632], [12.347, 9.341, 14.05], [13.601, 12.706, 11.083], [1.892, 0.047, 1.648], [8.929, 3.451, 0.19], [14.333, 13.649, 3.478], [0.874, 9.806, 2.841], [2.637, 9.195, 11.113], [5.392, 0.858, 0.044], [5.614, 9.811, 14.362], [2.025, 7.185, 2.559]], "Te": [[12.797, 6.143, 3.335], [1.519, 11.598, 9.685], [3.68, 6.72, 12.601], [12.563, 2.088, 0.826], [6.4, 13.203, 3.098], [7.381, 2.484, 6.029], [13.879, 8.339, 11.056], [1.664, 10.244, 13.875], [13.086, 11.926, 0.566], [12.874, 3.69, 11.827], [3.613, 0.124, 10.748], [8.744, 7.968, 4.725], [8.357, 5.547, 9.441], [7.046, 13.945, 10.436], [11.621, 11.095, 4.841], [10.708, 8.642, 1.725], [5.587, 3.5, 9.018], [0.718, 13.98, 13.094], [12.281, 3.656, 7.412], [11.011, 0.23, 11.878], [5.32, 10.376, 11.536], [10.442, 6.526, 12.878], [5.298, 5.535, 5.088], [12.134, 11.067, 8.763], [3.999, 7.764, 8.703], [10.083, 14.454, 7.771], [2.127, 3.118, 13.897], [0.897, 6.293, 6.72], [4.124, 11.29, 7.109], [1.494, 4.567, 10.014], [2.436, 1.667, 6.975], [14.062, 0.246, 9.066], [11.702, 7.282, 7.024]]}}, "run_times": ["melt and quench on a learned NEP in LAMMPS, and an anneal on PET-MAD-S 1.6, 6 runs (100 atoms): 803 to 1,290 s each on 4 vCPUs (AMD EPYC, Intel Xeon).", "r²SCAN+rVV10 relaxation in VASP, 6 runs (100 atoms): 765 to 1,751 s each on 16 vCPUs (AMD EPYC, Intel Xeon).", "a step, with no result, 4 runs: 64 to 173 s each on 16 vCPUs (AMD EPYC, Intel Xeon).", "r²SCAN+rVV10 elastic constants in VASP, 6 runs (100 atoms): 1,011 to 1,550 s each on 16 vCPUs (AMD EPYC, Intel Xeon).", "HSE06 levels in VASP, 4 runs (100 atoms): 162 to 243 s each on 16 vCPUs (AMD EPYC, Intel Xeon).", "r²SCAN optical spectrum in VASP, 4 runs (100 atoms): 468 to 675 s each on 16 vCPUs (AMD EPYC, Intel Xeon)."]}